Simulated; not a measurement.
{"formula": "Ca3OsN3", "space_group": "P6_3/m", "property": "band gap", "method": {"name": "HSE06, without phonons or spin–orbit coupling", "program": "dft", "known_error": "In our tests HSE06 left no gap in two magnets that are measured to have one of about 1 eV or more."}, "notes": ["The calculation keeps the crystal's symmetry, so it could miss a gap that needs orbitals or charges to order, or atoms to pair.", "Spin–orbit coupling, which is left out, can open a gap in a partly filled 4d or 5d shell.", "An atomic sphere holds only a third to three quarters of a 4d or 5d ion's spin.", "The remaining notes are on the crystal's structure and ground state.", "The magnetic orders were compared without spin–orbit coupling, which is strong on Os, and can change which is lowest.", "r²SCAN can give a metal moments that are too large, or that the real one lacks, and can choose the wrong order."], "caution": "The crystal's structure or ground state is in some doubt; see the notes after the results.", "values": {"band_gap_eV": 0.0, "sizes_of_the_largest_moments_within_atomic_spheres_μB": {"Os": 0.64, "N": 0.16}}, "structure": {"cell": {"a": 7.375, "c": 4.956}, "sites": [["Ca", "6h", 0.3549, 0.095, 0.25], ["Os", "2c", "1/3", "2/3", 0.25], ["N", "6h", 0.1002, 0.7014, 0.25]], "relaxed_in": "r²SCAN", "starting_structure": "a calculated one, made by putting other elements into a structure from the Materials Project or the Crystallography Open Database and relaxing it with the learned potential PET-OMat"}, "ground_state": {"method": "r²SCAN", "program": "dft", "energy_above_hull_meV_per_atom": 67, "band_gap_eV": 0.0, "band_gap_with_spin_orbit_eV": 0.0, "magnetic_order": "antiferromagnetic"}, "notes_on_the_results": {"notes": ["The valence and conduction bands overlap, by at least 0.32 eV.", "The remaining notes are on the crystal's structure and ground state.", "The crystal lies 67 meV per atom above another structure of this formula, one from OQMD in space group Cmcm.", "Spin–orbit coupling takes the ground state's density of states at the Fermi level from 0.26 to 0.34 per eV per atom."]}, "run_times": {"this_property": ["HSE06 single point with band energies (14 atoms, 96 k-points, bands at 5 k-points, spin-polarised): 3.3 min on 16 vCPUs (Intel Xeon).", "HSE06 single point with band energies (14 atoms, 96 k-points, bands at 5 k-points, spin-polarised): 2.4 min on 32 vCPUs (Intel Xeon).", "PBEsol+U single point, 2 runs (14 atoms, 12 k-points, spin-polarised): 13 to 44 s each on 4 vCPUs (Intel Xeon).", "PBEsol+U search for the lowest filling of the orbitals (14 atoms, 12 k-points, spin-polarised, light settings): 88 s on 4 vCPUs (Intel Xeon).", "PBEsol+U single point, 3 runs (14 atoms, 12 k-points, spin-polarised): 22 to 26 s each on 4 vCPUs (Intel Xeon), summing to 73 s.", "Together these used 2.4 vCPU-hours."]}}